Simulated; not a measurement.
{"formula": "C2H3KN10O3", "space_group": "P2_1/c", "property": "orbital make-up of the electronic states", "method": {"name": "r²SCAN+rVV10, with Löwdin's projections of the states", "program": "our DFT code", "known_error": "In our tests on 61 crystals, our DFT code and VASP agreed within 0.05 eV on a centre and 1 point on a share nine times in ten, but another choice of orbitals often changes a share by 10 to 60% of itself, and typically moves a centre by 0.1 eV, or by 0.3 for an early metal's d and 0.7 for a metal's p."}, "notes": ["Our DFT code projects the states on free atoms' orbitals, made orthogonal by Löwdin's method, and our own script averages over energy, so counts and shares are approximate.", "A shell's centre is the mean energy of the middle 80% of its filled states, over all its element's atoms, and its marks are the means around their 10% and 90% points. Its count includes its share of the bonds, so a formally empty shell has one too.", "Energies are from the valence-band top, and states are counted down to −12 eV, or −17 for K 3p. A shell may have gaps between its marks, so its centre is a mean and needn't be a level. Weight in a distant band can pull a mark far out, and the centre too.", "The shares of the highest filled and the lowest empty state are means over any states that are degenerate with them. Those within 0.3 eV can differ, since a flatter band nearby can outweigh that state.", "The rest of the states lies in shells that aren't named, such as most elements' outer s, or in no orbital, as between the atoms. Most metals' empty p shells aren't projected on, so their neighbours' counts and shares take in part of that weight.", "The remaining notes are on the crystal's structure and ground state.", "The gap in r²SCAN+rVV10 is typically 20 to 30% too narrow, by our tests."], "caution": "Some of these results are doubtful; see the notes after them.", "values": {"filled_shells": {"K 3p": {"electrons_per_atom": 6.0, "centre_eV": -10.78, "lower_mark_eV": -10.9, "upper_mark_eV": -10.6}, "C 2p": {"electrons_per_atom": 2.0, "centre_eV": -6.21, "lower_mark_eV": -11.1, "upper_mark_eV": -1.6}, "O 2p": {"electrons_per_atom": 4.7, "centre_eV": -2.93, "lower_mark_eV": -7.5, "upper_mark_eV": -0.5}, "N 2p": {"electrons_per_atom": 3.0, "centre_eV": -4.5, "lower_mark_eV": -9.5, "upper_mark_eV": -1.0}, "H 1s": {"electrons_per_atom": 0.4, "centre_eV": -7.04, "lower_mark_eV": -10.5, "upper_mark_eV": -3.9}}, "shares_within_0.3_eV_of_the_valence_band_top_percent": {"N 2p": 55, "O 2p": 40, "C 2p": 2, "the rest": 3}, "shares_within_0.3_eV_of_the_conduction_band_bottom_percent": {"N 2p": 55, "O 2p": 28, "C 2p": 14, "the rest": 3}, "shares_of_the_highest_filled_state_percent": {"N 2p": 79, "O 2p": 16, "C 2p": 3, "the rest": 1}, "shares_of_the_lowest_empty_state_percent": {"N 2p": 52, "O 2p": 28, "C 2p": 17, "the rest": 3}}, "structure": {"cell": {"a": 6.187, "b": 18.073, "c": 7.691, "beta": 97.17}, "sites": [["K", "4e", 0.1898, 0.0024, 0.2016], ["C", "4e", 0.1032, 0.1769, 0.4214], ["C", "4e", 0.3558, 0.2347, 0.7939], ["O", "4e", 0.0933, 0.6076, 0.459], ["O", "4e", 0.2778, 0.0522, 0.8688], ["O", "4e", 0.4969, 0.6055, 0.7857], ["N", "4e", 0.0321, 0.7238, 0.0154], ["N", "4e", 0.0628, 0.1057, 0.456], ["N", "4e", 0.105, 0.6076, 0.9551], ["N", "4e", 0.1573, 0.6773, 0.94], ["N", "4e", 0.2615, 0.1731, 0.8465], ["N", "4e", 0.2741, 0.1972, 0.3309], ["N", "4e", 0.3536, 0.1087, 0.8075], ["N", "4e", 0.3995, 0.1436, 0.27], ["N", "4e", 0.4527, 0.6773, 0.3006], ["N", "4e", 0.4714, 0.7486, 0.7904], ["H", "4e", 0.0162, 0.6465, 0.5129], ["H", "4e", 0.2125, 0.6319, 0.4105], ["H", "4e", 0.2875, 0.6968, 0.8736]], "relaxed_in": "r²SCAN+rVV10", "starting_structure": "a measured one from the Crystallography Open Database"}, "ground_state": {"method": "r²SCAN+rVV10", "program": "our DFT code", "energy_above_hull_meV_per_atom": 454, "magnetic_order": "none"}, "notes_on_the_results": {"notes": ["What a shell has below the lowest energy that is counted, as in the 2s bands of N, O and F, is left out, so its count can be short. That limit may run through a band here, so the marks and centres of C 2p and H 1s may depend on it.", "The highest energy at which K 3p holds most of the states is −10.66 eV, with no empty range between that and the next filled states."]}, "run_times": {"this_property": ["Our DFT code, r²SCAN+rVV10 single point with density of states (76 atoms, 48 k-points, 216-point k-mesh for the density of states): 3.9 min on 16 vCPUs (AMD EPYC)."]}}